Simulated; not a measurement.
{"formula": "NiGa2GeO6", "space_group": "C2/c", "property": "magnetic ground state among collinear orders", "method": {"name": "r²SCAN+U (U = 2.4 eV on Ni)", "program": "dft", "known_error": "On oxides and halides with a U in our tests, it told rightly whether a magnet has a net moment or is an antiferromagnet in 158 of 184, missed measured ordered moments by 0.3 μB on average, and gave an order to 10 of 11 that really have none. Its competing phases and elements may have used one too. Put on one zero, their energies agreed within 0.13 meV per atom in nine of ten, but about one magnetic run in fifty ended in another state."}, "notes": ["The moments are spins alone, and a site's is that within a sphere whose radius is about 0.4 of its atom's shortest bond.", "A label such as O1 counts that element's sites, in the structure's order.", "In our tests on oxides of divalent Mn or Ni, the gap in r²SCAN with a U was mostly too narrow, by up to 1.8 eV."], "caution": "Some of these results are doubtful; see the notes after them.", "values": {"magnetic_order": "antiferromagnetic", "kind_of_order_is_decided_in_this_method": true, "net_moment_μB_per_formula_unit": 0.0, "site_moments_μB": {"Ni": [1.69, -1.69], "O1": [0.04, -0.04], "O2": [0.07, -0.07]}, "list_of_orders": [{"order": "the ground state's order (spins opposed in none of the Ni–Ni pairs at 2.97 Å, all at 5.78 Å and all at 6.41 Å)", "energy_meV_per_magnetic_atom": -0.6}, {"order": "spins opposed in none of the Ni–Ni pairs at 2.97 Å, half at 5.78 Å and half at 6.41 Å", "energy_meV_per_magnetic_atom": -0.4}, {"order": "parallel spins", "energy_meV_per_magnetic_atom": 0}, {"order": "spins opposed in half of the Ni–Ni pairs at 2.97 Å, all at 5.78 Å and half at 6.41 Å", "energy_meV_per_magnetic_atom": 1.2}, {"order": "spins opposed in all of the Ni–Ni pairs at 2.97 Å, all at 5.78 Å and none at 6.41 Å", "energy_meV_per_magnetic_atom": 3.0}]}, "structure": {"cell": {"a": 9.361, "b": 8.756, "c": 5.116, "beta": 98.01}, "sites": [["Ni", "4e", 0, 0.0858, 0.25], ["Ga", "8f", 0.1879, 0.4022, 0.2951], ["Ge", "4e", 0, 0.7361, 0.25], ["O", "8f", 0.106, 0.252, 0.082], ["O", "8f", 0.1136, 0.1006, 0.6285], ["O", "8f", 0.1284, 0.4129, 0.6298]], "relaxed_in": "r²SCAN+U (U = 2.4 eV on Ni)", "starting_structure": "a calculated one from the Alexandria database"}, "ground_state": {"method": "r²SCAN+U", "program": "dft", "energy_above_hull_meV_per_atom": 30}, "notes_on_the_results": {"notes": ["By their coarse meshes of k-points, the list's energies can be several meV off.", "Spins are parallel out to 5.12 Å, and opposed in all of the Ni–Ni pairs at 5.78 Å and in all at 6.33 Å. The spins form alternating (100) layers, 4.6 Å apart.", "This is the lowest state found from 11 collinear starts. The list's distances and energies, per Ni, are from rougher runs with fewer k-points, on the structure relaxed from parallel spins. With the full k-points, and relaxed only where that promised a gain, this state lies 0.6 meV per Ni below parallel spins. Relaxing this order promised next to no gain, so its structure is the one to which the parallel start relaxed. The list leaves out further states, from +1.6 up."]}}